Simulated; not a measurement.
{"formula": "BaZnPuO5", "space_group": "C2/c", "property": "band gap", "method": {"name": "HSE06, without phonons or spin–orbit coupling", "program": "dft", "known_error": "We have no test on such magnets, and in our tests on four magnetic dioxides of actinides HSE06 missed the measured gap by 0.3 eV on average."}, "notes": ["Whether the gap is direct is judged in the zone of the magnetic cell, which is twice as large as the crystal's primitive cell and folds its bands.", "Spin–orbit coupling, which is left out, splits a partly filled f shell, and may change this gap markedly.", "The remaining notes are on the crystal's structure and ground state.", "A partly filled 5f shell has several states in r²SCAN, and a calculation can end in one that is up to 0.1 eV per atom above the lowest, with another gap and another ranking of the magnetic orders.", "r²SCAN puts the filled 5f levels of plutonium too high and the empty ones too low, so the real gap may be much wider than r²SCAN's, as it was by 1.5 to 2 eV in our tests of three dioxides.", "r²SCAN can choose the wrong magnetic order, or give one to a crystal that really has none."], "caution": "The crystal's structure or ground state is in some doubt; see the notes after the results.", "values": {"band_gap_eV": 2.47, "gap_type": "direct", "least_direct_gap_eV": 2.47, "band_gap_with_spin_orbit_eV": null}, "structure": {"cell": {"a": 7.257, "b": 9.767, "c": 8.013, "beta": 114.47}, "sites": [["Ba", "4e", 0, 0.33, 0.25], ["Zn", "4e", 0, 0.6939, 0.25], ["Pu", "4a", 0, 0, 0], ["O", "4e", 0, 0.0629, 0.25], ["O", "8f", 0.0925, 0.1979, 0.5955], ["O", "8f", 0.2093, 0.4414, 0.903]], "relaxed_in": "r²SCAN", "starting_structure": "a calculated one from the Alexandria database"}, "ground_state": {"method": "r²SCAN", "program": "dft", "energy_above_hull_meV_per_atom": 97, "band_gap_eV": 0.86, "band_gap_with_spin_orbit_eV": 0.72, "magnetic_order": "antiferromagnetic"}, "notes_on_the_results": {"notes": ["HSE06 with spin–orbit coupling isn't set up here for magnets. The change that the coupling makes in r²SCAN would leave a gap of 2.33 eV, but what it does to this partly filled shell there needn't hold in HSE06.", "The remaining notes are on the crystal's structure and ground state.", "The ground state's moments on plutonium are the spins alone, without the orbital moments that spin–orbit coupling brings. The real moments on plutonium, and their order, may be quite different, or they may vanish.", "The ground state's band edges weren't searched for again with spin–orbit coupling, so its gap with that may be too wide."]}, "run_times": {"this_property": ["HSE06 single point with band energies, 2 runs (32 atoms, 18 k-points, bands at 6 k-points, spin-polarised): 21 to 27 min each on 32 vCPUs (Intel Xeon).", "PBEsol+U single point, 2 runs (32 atoms, 6 k-points, spin-polarised): 47 to 95 s each on 4 vCPUs (Intel Xeon).", "PBEsol+U search for the lowest filling of the orbitals (32 atoms, 6 k-points, spin-polarised, light settings): 3.3 min on 4 vCPUs (Intel Xeon).", "Together these used 26 vCPU-hours."]}}